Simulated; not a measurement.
{"formula": "CeTcIrSi2", "space_group": "I-4m2", "property": "electric field gradients and quadrupole couplings", "method": {"name": "r²SCAN", "program": "dft", "known_error": "These runs use the DFT code's usual PAW data, as the ground state did."}, "notes": ["The gradients are for atoms at rest. Vzz is the tensor's principal value of largest size. A coupling is the size of eQVzz/h, for the isotope's tabulated quadrupole moment Q (Stone, IAEA, INDC(NDS)-0833, 2021).", "Spin–orbit coupling is left out, which can move the gradients at and beside Ce and Ir. In our tests it moved some heavy elements' by next to nothing, and Bi's in Bi₂Se₃ by over half.", "The gradients are those of the magnetic state, whose order, uneven filling of the orbitals or slight distortion can give a site a gradient or an asymmetry that the structure's symmetry forbids. Where it makes a site's atoms differ, the largest is given. An NQR line leaves out the hyperfine field of that order, which would split it.", "The remaining notes are on the crystal's structure and ground state.", "r²SCAN leaves the 4f electron of trivalent Ce at the Fermi level, which can make an insulator a metal. A partly filled 4f shell has several states in r²SCAN, and a calculation can end in one that is up to 0.1 eV per atom above the lowest.", "r²SCAN can give a metal moments that are too large, or that the real one lacks, and can choose the wrong order."], "caution": "Some of these results are doubtful; see the notes after them.", "values": {"sites": {"Ce": {"Vzz_1e21_V_per_m2": null}, "Tc": {"Vzz_1e21_V_per_m2": 5.26, "asymmetry": 0.0, "isotope": "99Tc", "quadrupole_coupling_size_MHz": 16.4, "highest_NQR_line_MHz": 2.74}, "Ir": {"Vzz_1e21_V_per_m2": 16.6, "asymmetry": 0.0, "Vzz_axis": "along c", "isotope": "191Ir", "quadrupole_coupling_size_MHz": 328, "highest_NQR_line_MHz": 164}, "Si": {"Vzz_1e21_V_per_m2": 2.45, "asymmetry": 0.89}}}, "structure": {"cell": {"a": 4.223, "c": 9.752}, "sites": [["Ce", "2a", 0, 0, 0], ["Tc", "2c", 0, 0.5, 0.25], ["Ir", "2d", 0, 0.5, 0.75], ["Si", "4e", 0, 0, 0.3672]], "relaxed_in": "r²SCAN", "starting_structure": "a calculated one from the Alexandria database"}, "ground_state": {"method": "r²SCAN", "program": "dft", "energy_above_hull_meV_per_atom": 0, "magnetic_order": "ferromagnetic"}, "notes_on_the_results": {"notes": ["In 10²¹ V/m², Vzz comes out as −16.9 (asymmetry 0.00) at Ce. That isn't given as a value, since the f shell may be partly filled, and this calculation can't be relied on for which of its orbitals are filled.", "By Löwdin's projections in the DFT code, Ir's d orbitals hold 8.06 electrons, and dxy + dx²−y² − (dxz + dyz)/2 − dz² is −0.12, with z along the axis of Vzz. These counts move charge from anions to cations, so they compare only between sites with like neighbours, and to about 0.03 electron. A positive imbalance makes Vzz more positive, but uneven p orbitals, which aren't counted, often outweigh it.", "The gradient at Ir is less sure than the known error says.", "At Tc and Si, a coarser mesh of k-points may change the gradient by up to a quarter, or by 0.04 × 10²¹ V/m² where it is small.", "Where the asymmetry is near 1, Vzz's sign and axis say little."]}, "run_times": {"this_property": ["r²SCAN single point with electric field gradients (5 atoms, 4,800 k-points, spin-polarised): 2.6 min on 4 vCPUs (Intel Xeon).", "r²SCAN single point with electric field gradients on a coarser k-mesh as a check (5 atoms, 2,025 k-points, spin-polarised): 2.6 min on 4 vCPUs (Intel Xeon).", "r²SCAN single point (5 atoms, 1,152 k-points, spin-polarised): 2.4 min on 4 vCPUs (Intel Xeon).", "Together these used 30 vCPU-minutes."]}}